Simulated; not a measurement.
{"formula": "KNa4Pd3F12", "space_group": "Im-3", "property": "a calculation that gave no result", "of": {"calculation": "magnetocrystalline anisotropy", "settings": {"functional": "r2SCAN", "self-consistent": false}}, "method": {"name": "magnetocrystalline anisotropy, for the crystal as relaxed in r²SCAN", "program": "dft"}, "notes": ["The remaining notes are on the crystal's structure and ground state.", "Without a U, r²SCAN can turn an insulating oxide or halide with moments into a metal.", "r²SCAN can give a metal moments that are too large, or that the real one lacks, and can choose the wrong order."], "caution": "The crystal's structure or ground state is in some doubt; see the notes after the results.", "structure": {"cell": {"a": 8.177}, "sites": [["K", "2a", 0, 0, 0], ["Na", "8c", 0.25, 0.25, 0.25], ["Pd", "6b", 0, 0.5, 0.5], ["F", "24g", 0, 0.1636, 0.3241]], "relaxed_in": "r²SCAN", "starting_structure": "a calculated one from the Alexandria database"}, "ground_state": {"method": "r²SCAN", "program": "dft", "energy_above_hull_meV_per_atom": 18, "magnetic_order": "ferromagnetic", "kind_of_order_is_decided_in_this_method": false}, "notes_on_the_results": {"notes": ["No orbital moments are given, since the spins' response to spin–orbit coupling could not be solved. By its cubic symmetry the crystal has no anisotropy of second order.", "The remaining notes are on the crystal's structure and ground state.", "The magnetic order is undecided, since the lowest states are too close to rank with confidence.", "The ground state's Fermi level lies less than 0.1 eV above a gap of about 0.3 eV, with 2 electrons between them for every 20 atoms, and about 0.1 eV below a gap of about 2.0 eV, with 1 hole between them for every 20 atoms. A functional without exact exchange, or a high symmetry, can spread out a carrier that the real crystal traps."]}, "run_times": {"this_calculation": ["r²SCAN single point with force-theorem magnetic anisotropy, stopped by an error (20 atoms, 6×6×6 k-mesh, spin-polarised): 22 s on 16 vCPUs (AMD EPYC)."]}}